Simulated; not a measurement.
{"formula": "Nd4S3Br6", "space_group": "C2/c", "property": "refractive index and optical absorption", "method": {"name": "r²SCAN+rVV10 by independent particles, moved to HSE06's gap, without excitons, local fields, phonons or spin–orbit coupling", "program": "our DFT code"}, "notes": ["The 4f electrons of Nd are held in the core, so every transition from or to them is missing, and the real crystal can absorb light below these onsets.", "The onsets share the error of HSE06's gap. In our tests on six semiconductors with 4f electrons in the core, HSE06's gap was narrower than the measured one, mostly an edge of absorption, by 0.35 eV on average and by up to 0.6.", "Coordinates of k are in the reciprocal axes of the conventional cell.", "The remaining notes are on the crystal's structure and ground state.", "Nd is calculated as trivalent, with its 4f electrons held in the core, so their moment and levels are left out. Its PAW file is pslibrary's, regenerated with an added f projector that was set by agreement with VASP.", "The gap in r²SCAN+rVV10 is usually too narrow, but the 4f levels that are left out, above all Pr's and Tb's, can really lie inside a wide gap, and make the real one narrower still."], "values": {"refractive_index_at_long_wavelengths": 2.23, "electronic_permittivity": 4.96, "refractive_index_at_589_nm": 2.32, "refractive_index_at_589_nm_by_polarisation": {"along b": 2.27, "along a": 2.32, "perpendicular to the ab plane": 2.36}, "birefringence_at_long_wavelengths": 0.075, "birefringence_at_589_nm": 0.09, "abbe_number": 19, "onset_of_direct_absorption_at_1_per_μm_eV": 3.75, "onset_above_band_gap_eV": 0.01, "onset_of_direct_absorption_at_10_per_μm_eV": 4.1, "direct_absorption_at_589_nm_per_μm": 0, "efficiency_of_an_ideal_solar_cell_0.5_μm_thick_by_direct_absorption_percent": 0.4}, "structure": {"cell": {"a": 29.376, "b": 6.849, "c": 7.172, "beta": 94.68}, "sites": [["Nd", "8f", 0.057, 0.1917, 0.4836], ["Nd", "8f", 0.1714, 0.1939, 0.0946], ["S", "4e", 0, 0.9452, 0.25], ["S", "8f", 0.1166, 0.0545, 0.7901], ["Br", "8f", 0.0517, 0.3908, 0.1081], ["Br", "8f", 0.156, 0.4045, 0.4469], ["Br", "8f", 0.2355, 0.0855, 0.8118]], "relaxed_in": "r²SCAN+rVV10", "starting_structure": "a measured one from the Crystallography Open Database"}, "ground_state": {"method": "r²SCAN+rVV10", "program": "our DFT code", "energy_above_hull_meV_per_atom": 1, "magnetic_order_without_4f_moments": "none"}, "notes_on_the_results": {"notes": ["Every transition is moved up by 0.59 eV, which makes the least direct gap 3.74 eV, as in HSE06. That is also its band gap, to within 0.02 eV.", "The transition across r²SCAN+rVV10's least direct gap, at the zone-boundary point k = (0.5, 0.5, 0), is weak: its Kane energy 2|p|²/m is 0.37 eV, as a mean over polarisations. The first transition at that point whose mean Kane energy is 1 eV or more lies 0.35 eV higher.", "Some polarisation reaches 1 per μm at 3.74 eV, and at 4.18 eV all of them do, a spread of 0.44 eV. The first polarisation lies at 3° from a and the last along b, 90° apart.", "Up to 11 eV, the mean ε₂, smoothed, has a peak of 7.9 at 6.9 eV."], "on_the_method": {"known_error": "We have no test with 4f electrons held in the core, and in our tests on 54 other crystals with direct gaps over 1.2 eV, it missed the refractive index measured below the gap by 3% on average."}}, "run_times": {"this_property": ["Our DFT code, HSE06 single point with band energies (26 atoms, 9 k-points, bands at 8 k-points): 10 min on 16 vCPUs (AMD EPYC).", "Our DFT code, r²SCAN+rVV10 single point with independent-particle optics, 2 runs (26 atoms, 25 k-points): 31 s (1 k-point for the optics, 95 empty bands) and 5.8 min (168 empty bands) on 16 vCPUs (AMD EPYC).", "Together these used 4.4 vCPU-hours."]}}